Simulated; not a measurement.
{"formula": "Ba3MoO6", "space_group": "C2/m", "property": "Bader charges", "method": {"name": "r²SCAN, with Bader's analysis of the density", "program": "our DFT code", "known_error": "In our tests on over 100 crystals, our DFT code's and VASP's mean charges of an element differed by 0.01 e in the median, and by about 0.3 e at most, in perchlorates, where our DFT code's match a calculation with all the electrons."}, "notes": ["A Bader charge is not an oxidation state: in a salt it's usually smaller, and in an alloy it also counts how the atoms share the space.", "Our own script averages the atoms' charges, and gives any maximum of the density on a bond between two like atoms of a non-metal or metalloid to those atoms.", "The remaining notes are on the crystal's structure and ground state.", "The gap in r²SCAN is typically 20 to 30% too narrow, by our tests."], "structure": {"cell": {"a": 10.503, "b": 6.091, "c": 6.315, "beta": 123.38}, "sites": [["Ba", "2a", 0, 0, 0], ["Ba", "4i", 0.243, 0, 0.7272], ["Mo", "2d", 0, 0.5, 0.5], ["O", "4i", 0.2956, 0, 0.1996], ["O", "8j", 0.0588, 0.2769, 0.3523]], "relaxed_in": "r²SCAN", "starting_structure": "a calculated one from the Alexandria database"}, "values": {"mean_charges_e": {"Ba": 1.58, "Mo": 2.88, "O": -1.27}, "mean_basin_volumes_Å3": {"Ba": 23.9, "Mo": 8.4, "O": 14.8}}, "ground_state": {"method": "r²SCAN", "program": "our DFT code", "energy_above_hull_meV_per_atom": 26, "magnetic_order": "none"}, "run_times": {"this_property": ["Our DFT code, r²SCAN single point with Bader charges (10 atoms, 6×6×6 k-mesh): 9 s on 4 vCPUs (AMD EPYC)."]}}